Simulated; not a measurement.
{"formula": "Sr2Ca", "space_group": "I4/mmm", "property": "relaxed structure and formation energy", "method": {"name": "r²SCAN", "program": "dft", "known_error": "On alloys and other crystals with few anions or none in our tests, it missed measured formation enthalpies by 0.05 eV per atom and volumes by 1.5% on average. Its competing phases and elements may have used any of our builds. Put on one zero, their energies agreed within 0.13 meV per atom in nine of ten, but about one magnetic run in fifty ended in another state."}, "notes": ["A learned potential took the relaxation's first steps, and DFT finished it. No distortion of lower symmetry was looked for, except any that an order of spins or orbitals brings, so the crystal may be unstable against one.", "The hull is built from a list of measured and predicted phases of these elements, in the same method. Most of those were relaxed by a learned potential and then loosely by DFT, which in a few left the potential's cell as it was.", "The states at the Fermi level are averaged over about 0.1 eV.", "The formation energy is relative to fcc Sr (ferromagnetic in r²SCAN, unlike the real metal; the moments lower that metal by about 8 meV per Sr atom) and fcc Ca."], "caution": "Some of these results are doubtful; see the notes after them.", "structure": {"cell": {"a": 4.223, "c": 17.523}, "sites": [["Sr", "4e", 0, 0, 0.3393], ["Ca", "2a", 0, 0, 0]], "relaxed_in": "r²SCAN", "before_relaxation": {"source": "a calculated one from the Alexandria database", "space_group": "I4/mmm", "cell": {"a": 4.166, "c": 17.374}, "sites": [["Sr", "4e", 0, 0, 0.3387], ["Ca", "2a", 0, 0, 0]]}}, "values": {"formation_energy_eV_per_atom": 0.015, "energy_above_hull_meV_per_atom": 26, "cohesive_energy_eV_per_atom": 1.88, "band_gap_eV": 0.0, "states_at_fermi_level_per_eV_per_atom": 0.83, "unenhanced_sommerfeld_coefficient_mJ_per_K2_per_mol_of_atoms": 1.95, "density_g_per_cm3": 2.29, "volume_Å3_per_atom": 52.08, "magnetic_order": "ferromagnetic", "kind_of_order_is_decided_in_this_method": false, "net_moment_μB_per_formula_unit": 0.55, "dimensions_of_bonding": 3, "is_polar": false, "nearest_neighbours_Å": {"Sr–Ca": 4.1}, "neighbours": {"Sr": "4 Ca at 4.10 Å and 8 Sr (4 at 4.22 and 4 at 4.33 Å) [cuboctahedron]", "Ca": "8 Sr at 4.10 Å and 4 Ca at 4.22 Å [cuboctahedron]"}, "lowest_mixture_of_other_formulas": [{"formula": "Sr", "share_of_atoms": 0.667}, {"formula": "Ca", "share_of_atoms": 0.333}], "energy_above_that_mixture_meV_per_atom": 15}, "notes_on_the_results": {"notes": ["The crystal lies 26 meV per atom above another structure of this formula, one from our own calculations in space group P-3m1. That structure has a formation energy of −0.010 eV per atom and 51.5 Å³ per atom, and is listed with 6 atoms in its primitive cell. On its own mesh of k-points, that structure's gap is zero in r²SCAN.", "The magnetic order is undecided, since no order with opposed spins was tried. DFT often gives a metal weak moments that the real one lacks, so this one's may not be real."]}, "run_times": {"relaxation_and_ground_state": ["The learned potential PET-MAD, first guess at the structure, which DFT may not use (3 atoms): 14 s on 4 vCPUs (AMD EPYC).", "r²SCAN single point, 4 runs (3 atoms): from 7 s (400 k-points, light settings) to 19 s (400 k-points, spin-polarised, light settings) on 4 vCPUs, summing to 43 s.", "r²SCAN relaxation, 2 runs (3 atoms, 243 k-points): 8 s (4 steps) and 43 s (spin-polarised, 6 steps) on 4 vCPUs (AMD EPYC).", "r²SCAN relaxation, 2 runs (3 atoms, 1,600 k-points): 14 s (5 steps) and 29 s (spin-polarised, 6 steps) on 16 vCPUs (AMD EPYC).", "r²SCAN single point with band energies (3 atoms, 1,600 k-points, bands at 157 k-points, spin-polarised): 19 s on 16 vCPUs (AMD EPYC).", "Together these used 24 vCPU-minutes."]}}